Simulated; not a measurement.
{"formula": "NbMn2P12", "space_group": "C2/c", "property": "Bader charges", "method": {"name": "r²SCAN, with Bader's analysis of the density", "program": "our DFT code", "known_error": "In our tests on over 100 crystals, our DFT code's and VASP's mean charges of an element differed by 0.01 e in the median, and by about 0.3 e at most, in perchlorates, where our DFT code's match a calculation with all the electrons."}, "notes": ["Sites are numbered by element in the order of the structure's list, and are given only where an element's atoms differ by 0.05 e or more.", "A Bader charge is not an oxidation state: in a salt it's usually smaller, and in an alloy it also counts how the atoms share the space.", "Our own script averages the atoms' charges, and gives any maximum of the density on a bond between two like atoms of a non-metal or metalloid to those atoms.", "The remaining notes are on the crystal's structure and ground state.", "r²SCAN can choose the wrong magnetic order, or give one to a crystal that really has none."], "caution": "The crystal's structure or ground state is in some doubt; see the notes after the results.", "structure": {"cell": {"a": 16.126, "b": 5.79, "c": 10.662, "beta": 115.74}, "sites": [["Nb", "4e", 0, 0.1965, 0.25], ["Mn", "8f", 0.1816, 0.3106, 0.0469], ["P", "8f", 0.0333, 0.4484, 0.9297], ["P", "8f", 0.0637, 0.1481, 0.6664], ["P", "8f", 0.1188, 0.0492, 0.5083], ["P", "8f", 0.1572, 0.3276, 0.2434], ["P", "8f", 0.1788, 0.3254, 0.8381], ["P", "8f", 0.2264, 0.3219, 0.5739]], "relaxed_in": "r²SCAN", "starting_structure": "a calculated one from the Materials Project"}, "values": {"mean_charges_e": {"Nb": 1.47, "Mn": 0.55, "P": -0.21}, "charges_of_unlike_sites_e": {"P1": -0.25, "P2": -0.24, "P3": -0.25, "P4": -0.26, "P5": -0.19, "P6": -0.08}, "mean_basin_volumes_Å3": {"Nb": 13.7, "Mn": 9.7, "P": 15.9}}, "ground_state": {"method": "r²SCAN", "program": "our DFT code", "energy_above_hull_meV_per_atom": 0, "magnetic_order": "antiferromagnetic"}, "notes_on_the_results": {"notes": ["The remaining notes are on the crystal's structure and ground state.", "Calculated moments can open a gap as narrow as this crystal's in one that is really a metal, as r²SCAN's do in TaSe₂, though a real gap may also be wider."]}, "run_times": {"this_property": ["Our DFT code, r²SCAN single point with Bader charges (30 atoms, 108 k-points, spin-polarised): 2.8 min on 16 vCPUs (AMD EPYC)."]}}